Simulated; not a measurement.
{"formula": "Sc3Zr2Al3", "space_group": "Immm", "property": "Bader charges", "method": {"name": "r²SCAN, with Bader's analysis of the density", "program": "our DFT code", "known_error": "In our tests on over 100 crystals, our DFT code's and VASP's mean charges of an element differed by 0.01 e in the median, and by about 0.3 e at most, in perchlorates, where our DFT code's match a calculation with all the electrons."}, "notes": ["Sites are numbered by element in the order of the structure's list, and are given only where an element's atoms differ by 0.05 e or more.", "A Bader charge is not an oxidation state: in a salt it's usually smaller, and in an alloy it also counts how the atoms share the space.", "Our own script averages the atoms' charges, and gives any maximum of the density on a bond between two like atoms of a non-metal or metalloid to those atoms.", "Electrons between the atoms, as in an electride, count as an atom's unless the density has a maximum there."], "structure": {"cell": {"a": 4.147, "b": 4.36, "c": 18.068}, "sites": [["Sc", "2a", 0, 0, 0], ["Sc", "4j", 0.5, 0, 0.3808], ["Zr", "4i", 0, 0, 0.2415], ["Al", "2c", 0.5, 0.5, 0], ["Al", "4j", 0.5, 0, 0.1245]], "relaxed_in": "r²SCAN", "starting_structure": "a calculated one from the Alexandria database"}, "values": {"mean_charges_e": {"Sc": 1.23, "Zr": 0.2, "Al": -1.37}, "charges_of_unlike_sites_e": {"Sc1": 1.27, "Sc2": 1.21, "Al1": -1.33, "Al2": -1.39}, "mean_basin_volumes_Å3": {"Sc": 13.1, "Zr": 21.7, "Al": 26.8}}, "ground_state": {"method": "r²SCAN", "program": "our DFT code", "energy_above_hull_meV_per_atom": 62, "magnetic_order": "none"}, "run_times": {"this_property": ["Our DFT code, r²SCAN single point with Bader charges (8 atoms, 512 k-points): 29 s on 4 vCPUs (AMD EPYC)."]}}